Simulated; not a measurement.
{"series": "On fluorinated monoclinic ZrO₂(-111), with 18.0 F per nm², MCl₄ hands one Cl to one Zr atom, and leaves with one of the surface's halogen atoms", "what_changes": "the central atom M", "about": "These values are gathered from the members' own records, and the series may have further members that aren't given here. A pair of members is compared in the methods that have both. The methods disagree on it if two put it in opposite orders, each by more than any stated margin, and it's otherwise too close to tell if one is within that margin. Signs are counted likewise. A percentage is null where the mean size is within the margin. Agreement between methods doesn't show that they're right.", "quantities": [{"quantity": "the barrier from the lowest earlier minimum on the surface to the saddle, in eV", "methods_and_checks": ["A model of a step in thermal atomic layer etching. Materials and reagents are varied systematically, so this pair needn't be a known or workable etch. A star marks what is bound to the surface. Each gas is the one written molecule, though some would condense or form dimers, as those of Al and Ga do strongly. Plane-wave PAW DFT on slabs in the DFT code, with no zero-point terms. A learned potential proposed the structures, r²SCAN+rVV10 converged them, and any other method is a single point on those. This sort missed our check against the temperatures at which chlorosilanes begin to exchange Cl for F on fluoride powders, which tests only an order. Over 14 cases, the path's highest point over the free reagent in r²SCAN+rVV10 put 16 of 22 like pairs (73%) in the measured order, where the mark was 75% and chance gives 50%. No other reagent or sort of surface was tested. Si(CH₃)₄, which doesn't react, lay above SiCl₄ on 5 of the 5 fluorides that have both values, where the mark was 5 of 6. No single step's measured barrier was found. RPBE has no dispersion term, so can put a state that dispersion binds, as it does a large adsorbed molecule, far too high. The methods' agreement is therefore also counted without it. A search with twice the effort and another seed led DFT to a highest saddle or a product over 0.1 eV lower in 8 of 28 repeated cases (by up to 1.19 eV), and to another sort of outcome in 3. On bare oxides alone, it found a lower one in 4 of 7. "], "members": [{"member": "C", "note": "F* + CCl₄ → Cl* + CFCl₃. C goes to a terminal F of the same Zr atom. On its way CCl₃ is held as a cation, with a Bader charge of +0.9. In r²SCAN+rVV10 this path's own products lie 0.5 eV above the saddle. It's on the prepared surface, which can rebuild to a lower form. Its path's highest saddle is another motion's."}, {"member": "Ge", "note": "F* + GeCl₄ → Cl* + GeFCl₃. Ge goes to a terminal F that isn't bonded to that Zr atom. The path starts after a move of one of the surface's F, whose barrier is unknown. In r²SCAN+rVV10 this path's own products lie 0.1 eV above the saddle. It's on the prepared surface, which can rebuild to a lower form. Its own record lists a doubt.", "r²SCAN+rVV10": 0.84, "HSE06-D3(BJ)": 0.91, "rev-vdW-DF2": 1.01, "RPBE": 1.9, "ωB97M-V": 0.79}, {"member": "Si", "note": "F* + SiCl₄ → Cl* + SiFCl₃. Si goes to a terminal F that isn't bonded to that Zr atom. The path starts after a move of one of the surface's F, whose barrier is unknown. No path was converged up to one of its minima, so a higher saddle may lie there. It's on the prepared surface, which can rebuild to a lower form. Its own record lists a doubt.", "r²SCAN+rVV10": 0.91, "HSE06-D3(BJ)": 0.98, "rev-vdW-DF2": 1.04, "RPBE": 2.04, "ωB97M-V": 0.83}, {"member": "Sn", "note": "F* + SnCl₄ → Cl* + SnFCl₃. Sn goes to a bridging F that isn't bonded to that Zr atom. The path starts after a move of one of the surface's F, whose barrier is unknown. In r²SCAN+rVV10 this path's own products lie 0.6 eV above the saddle. Once the gas had left, the ligand moved to another atom. It's on the prepared surface, which can rebuild to a lower form. Its path's highest saddle is another motion's."}, {"member": "Ti", "note": "F* + TiCl₄ → Cl* + TiFCl₃. Ti goes to a terminal F of the same Zr atom. The Ti–F bond is already made at the path's start, and its forming may have a barrier. In r²SCAN+rVV10 this path's own products lie 1.2 eV above the saddle. No path was converged up to one of its minima, so a higher saddle may lie there. It's on the prepared surface, which can rebuild to a lower form. Its own record lists a doubt.", "r²SCAN+rVV10": 0.83, "HSE06-D3(BJ)": 0.86, "rev-vdW-DF2": 0.61, "RPBE": -0.08, "ωB97M-V": 0.89}], "agreement": {"margin": 0.03, "all methods but RPBE": {"on_each_member's_sign": {"agree": 3, "disagree": 0}, "on_each_pair's_order": {"agree": 0, "disagree": 2, "too_close_to_tell": 1}}, "all methods": {"on_each_member's_sign": {"agree": 2, "disagree": 1}, "on_each_pair's_order": {"agree": 0, "disagree": 2, "too_close_to_tell": 1}}, "HSE06-D3(BJ) against r²SCAN+rVV10": {"on_each_member's_sign": {"agree": 3, "disagree": 0}, "on_each_pair's_order": {"agree": 2, "disagree": 0, "too_close_to_tell": 1}, "mean_difference": 0.0567, "mean_absolute_difference_as_percent_of_the_mean_size": 6.6, "mean_absolute_difference_in_changes_between_members_as_percent_of_their_mean_size": 50.0}, "rev-vdW-DF2 against r²SCAN+rVV10": {"on_each_member's_sign": {"agree": 3, "disagree": 0}, "on_each_pair's_order": {"agree": 1, "disagree": 0, "too_close_to_tell": 2}, "mean_difference": 0.0267, "mean_absolute_difference_as_percent_of_the_mean_size": 20.2, "mean_absolute_difference_in_changes_between_members_as_percent_of_their_mean_size": 487.5}, "ωB97M-V against r²SCAN+rVV10": {"on_each_member's_sign": {"agree": 3, "disagree": 0}, "on_each_pair's_order": {"agree": 1, "disagree": 1, "too_close_to_tell": 1}, "mean_difference": -0.0233, "mean_absolute_difference_as_percent_of_the_mean_size": 7.4, "mean_absolute_difference_in_changes_between_members_as_percent_of_their_mean_size": 175.0}, "RPBE against r²SCAN+rVV10": {"on_each_member's_sign": {"agree": 2, "disagree": 1}, "on_each_pair's_order": {"agree": 2, "disagree": 0, "too_close_to_tell": 1}, "mean_difference": 0.427, "mean_absolute_difference_as_percent_of_the_mean_size": 120.2, "mean_absolute_difference_in_changes_between_members_as_percent_of_their_mean_size": 2550.0}}}, {"quantity": "the largest rise on the whole way from the reactants to the products, any desorption included, in eV", "methods_and_checks": ["A model of a step in thermal atomic layer etching. Materials and reagents are varied systematically, so this pair needn't be a known or workable etch. A star marks what is bound to the surface. Each gas is the one written molecule, though some would condense or form dimers, as those of Al and Ga do strongly. Plane-wave PAW DFT on slabs in the DFT code, with no zero-point terms. A learned potential proposed the structures, r²SCAN+rVV10 converged them, and any other method is a single point on those. This sort missed our check against the temperatures at which chlorosilanes begin to exchange Cl for F on fluoride powders, which tests only an order. Over 14 cases, the path's highest point over the free reagent in r²SCAN+rVV10 put 16 of 22 like pairs (73%) in the measured order, where the mark was 75% and chance gives 50%. No other reagent or sort of surface was tested. Si(CH₃)₄, which doesn't react, lay above SiCl₄ on 5 of the 5 fluorides that have both values, where the mark was 5 of 6. No single step's measured barrier was found. RPBE has no dispersion term, so can put a state that dispersion binds, as it does a large adsorbed molecule, far too high. The methods' agreement is therefore also counted without it. A search with twice the effort and another seed led DFT to a highest saddle or a product over 0.1 eV lower in 8 of 28 repeated cases (by up to 1.19 eV), and to another sort of outcome in 3. On bare oxides alone, it found a lower one in 4 of 7. "], "members": [{"member": "C", "note": "F* + CCl₄ → Cl* + CFCl₃. C goes to a terminal F of the same Zr atom. On its way CCl₃ is held as a cation, with a Bader charge of +0.9. In r²SCAN+rVV10 this path's own products lie 0.5 eV above the saddle. It's on the prepared surface, which can rebuild to a lower form. Its path ends far above the lowest product."}, {"member": "Ge", "note": "F* + GeCl₄ → Cl* + GeFCl₃. Ge goes to a terminal F that isn't bonded to that Zr atom. The path starts after a move of one of the surface's F, whose barrier is unknown. In r²SCAN+rVV10 this path's own products lie 0.1 eV above the saddle. It's on the prepared surface, which can rebuild to a lower form. Its own record lists a doubt.", "r²SCAN+rVV10": 0.96, "HSE06-D3(BJ)": 1.06, "rev-vdW-DF2": 1.01, "RPBE": 2.24, "ωB97M-V": 1.02}, {"member": "Si", "note": "F* + SiCl₄ → Cl* + SiFCl₃. Si goes to a terminal F that isn't bonded to that Zr atom. The path starts after a move of one of the surface's F, whose barrier is unknown. No path was converged up to one of its minima, so a higher saddle may lie there. A rearrangement probably hides the desorption's cost, so it may be far too low. It's on the prepared surface, which can rebuild to a lower form. Its own record lists a doubt.", "r²SCAN+rVV10": 0.91, "HSE06-D3(BJ)": 0.98, "rev-vdW-DF2": 1.04, "RPBE": 2.36, "ωB97M-V": 0.83}, {"member": "Sn", "note": "F* + SnCl₄ → Cl* + SnFCl₃. Sn goes to a bridging F that isn't bonded to that Zr atom. The path starts after a move of one of the surface's F, whose barrier is unknown. In r²SCAN+rVV10 this path's own products lie 0.6 eV above the saddle. Once the gas had left, the ligand moved to another atom. Its path's highest saddle is another motion's. It's on the prepared surface, which can rebuild to a lower form. In r²SCAN+rVV10 it is the leaving molecule's desorption (with any later settling of the surface), after the exchange, from the most strongly bound state that a separate search found, into which no path was calculated. Along the path alone it's 1.21 eV. Its own record lists a doubt.", "r²SCAN+rVV10": 1.37, "HSE06-D3(BJ)": 1.4, "rev-vdW-DF2": 1.05, "RPBE": 1.93, "ωB97M-V": 1.4}, {"member": "Ti", "note": "F* + TiCl₄ → Cl* + TiFCl₃. Ti goes to a terminal F of the same Zr atom. The Ti–F bond is already made at the path's start, and its forming may have a barrier. In r²SCAN+rVV10 this path's own products lie 1.2 eV above the saddle. No path was converged up to one of its minima, so a higher saddle may lie there. It's on the prepared surface, which can rebuild to a lower form. Its path ends far above the lowest product."}], "agreement": {"margin": 0.03, "all methods but RPBE": {"on_each_member's_sign": {"agree": 3, "disagree": 0}, "on_each_pair's_order": {"agree": 1, "disagree": 0, "too_close_to_tell": 2}}, "all methods": {"on_each_member's_sign": {"agree": 3, "disagree": 0}, "on_each_pair's_order": {"agree": 0, "disagree": 3}}, "HSE06-D3(BJ) against r²SCAN+rVV10": {"on_each_member's_sign": {"agree": 3, "disagree": 0}, "on_each_pair's_order": {"agree": 3, "disagree": 0}, "mean_difference": 0.0667, "mean_absolute_difference_as_percent_of_the_mean_size": 6.2, "mean_absolute_difference_in_changes_between_members_as_percent_of_their_mean_size": 15.2}, "rev-vdW-DF2 against r²SCAN+rVV10": {"on_each_member's_sign": {"agree": 3, "disagree": 0}, "on_each_pair's_order": {"agree": 1, "disagree": 0, "too_close_to_tell": 2}, "mean_difference": -0.0467, "mean_absolute_difference_as_percent_of_the_mean_size": 15.4, "mean_absolute_difference_in_changes_between_members_as_percent_of_their_mean_size": 97.8}, "ωB97M-V against r²SCAN+rVV10": {"on_each_member's_sign": {"agree": 3, "disagree": 0}, "on_each_pair's_order": {"agree": 3, "disagree": 0}, "mean_difference": 0.00333, "mean_absolute_difference_as_percent_of_the_mean_size": 5.2, "mean_absolute_difference_in_changes_between_members_as_percent_of_their_mean_size": 30.4}, "RPBE against r²SCAN+rVV10": {"on_each_member's_sign": {"agree": 3, "disagree": 0}, "on_each_pair's_order": {"agree": 0, "disagree": 3}, "mean_difference": 1.1, "mean_absolute_difference_as_percent_of_the_mean_size": 101.5, "mean_absolute_difference_in_changes_between_members_as_percent_of_their_mean_size": 193.5}}}, {"quantity": "the saddle's energy from the gas, in eV", "methods_and_checks": ["A model of a step in thermal atomic layer etching. Materials and reagents are varied systematically, so this pair needn't be a known or workable etch. A star marks what is bound to the surface. Each gas is the one written molecule, though some would condense or form dimers, as those of Al and Ga do strongly. Plane-wave PAW DFT on slabs in the DFT code, with no zero-point terms. A learned potential proposed the structures, r²SCAN+rVV10 converged them, and any other method is a single point on those. This sort missed our check against the temperatures at which chlorosilanes begin to exchange Cl for F on fluoride powders, which tests only an order. Over 14 cases, the path's highest point over the free reagent in r²SCAN+rVV10 put 16 of 22 like pairs (73%) in the measured order, where the mark was 75% and chance gives 50%. No other reagent or sort of surface was tested. Si(CH₃)₄, which doesn't react, lay above SiCl₄ on 5 of the 5 fluorides that have both values, where the mark was 5 of 6. No single step's measured barrier was found. RPBE has no dispersion term, so can put a state that dispersion binds, as it does a large adsorbed molecule, far too high. The methods' agreement is therefore also counted without it. A search with twice the effort and another seed led DFT to a highest saddle or a product over 0.1 eV lower in 8 of 28 repeated cases (by up to 1.19 eV), and to another sort of outcome in 3. On bare oxides alone, it found a lower one in 4 of 7. "], "members": [{"member": "C", "note": "F* + CCl₄ → Cl* + CFCl₃. C goes to a terminal F of the same Zr atom. On its way CCl₃ is held as a cation, with a Bader charge of +0.9. In r²SCAN+rVV10 this path's own products lie 0.5 eV above the saddle. It's on the prepared surface, which can rebuild to a lower form. Its path's highest saddle is another motion's."}, {"member": "Ge", "note": "F* + GeCl₄ → Cl* + GeFCl₃. Ge goes to a terminal F that isn't bonded to that Zr atom. The path starts after a move of one of the surface's F, whose barrier is unknown. In r²SCAN+rVV10 this path's own products lie 0.1 eV above the saddle. It's on the prepared surface, which can rebuild to a lower form. Its own record lists a doubt.", "r²SCAN+rVV10": 0.36, "HSE06-D3(BJ)": 0.3, "rev-vdW-DF2": 0.64, "RPBE": 2.24, "ωB97M-V": 0.26}, {"member": "Si", "note": "F* + SiCl₄ → Cl* + SiFCl₃. Si goes to a terminal F that isn't bonded to that Zr atom. The path starts after a move of one of the surface's F, whose barrier is unknown. No path was converged up to one of its minima, so a higher saddle may lie there. It's on the prepared surface, which can rebuild to a lower form. Its own record lists a doubt.", "r²SCAN+rVV10": 0.46, "HSE06-D3(BJ)": 0.39, "rev-vdW-DF2": 0.69, "RPBE": 2.36, "ωB97M-V": 0.34}, {"member": "Sn", "note": "F* + SnCl₄ → Cl* + SnFCl₃. Sn goes to a bridging F that isn't bonded to that Zr atom. The path starts after a move of one of the surface's F, whose barrier is unknown. In r²SCAN+rVV10 this path's own products lie 0.6 eV above the saddle. Once the gas had left, the ligand moved to another atom. It's on the prepared surface, which can rebuild to a lower form. Its path's highest saddle is another motion's."}, {"member": "Ti", "note": "F* + TiCl₄ → Cl* + TiFCl₃. Ti goes to a terminal F of the same Zr atom. The Ti–F bond is already made at the path's start, and its forming may have a barrier. In r²SCAN+rVV10 this path's own products lie 1.2 eV above the saddle. No path was converged up to one of its minima, so a higher saddle may lie there. It's on the prepared surface, which can rebuild to a lower form. Its own record lists a doubt.", "r²SCAN+rVV10": -0.16, "HSE06-D3(BJ)": -0.27, "rev-vdW-DF2": 0.1, "RPBE": 1.44, "ωB97M-V": -0.23}], "agreement": {"margin": 0.03, "all methods but RPBE": {"on_each_member's_sign": {"agree": 2, "disagree": 1}, "on_each_pair's_order": {"agree": 3, "disagree": 0}}, "all methods": {"on_each_member's_sign": {"agree": 2, "disagree": 1}, "on_each_pair's_order": {"agree": 3, "disagree": 0}}, "HSE06-D3(BJ) against r²SCAN+rVV10": {"on_each_member's_sign": {"agree": 3, "disagree": 0}, "on_each_pair's_order": {"agree": 3, "disagree": 0}, "mean_difference": -0.08, "mean_absolute_difference_as_percent_of_the_mean_size": 24.5, "mean_absolute_difference_in_changes_between_members_as_percent_of_their_mean_size": 8.1}, "rev-vdW-DF2 against r²SCAN+rVV10": {"on_each_member's_sign": {"agree": 2, "disagree": 1}, "on_each_pair's_order": {"agree": 3, "disagree": 0}, "mean_difference": 0.257, "mean_absolute_difference_as_percent_of_the_mean_size": 78.6, "mean_absolute_difference_in_changes_between_members_as_percent_of_their_mean_size": 8.1}, "ωB97M-V against r²SCAN+rVV10": {"on_each_member's_sign": {"agree": 3, "disagree": 0}, "on_each_pair's_order": {"agree": 3, "disagree": 0}, "mean_difference": -0.0967, "mean_absolute_difference_as_percent_of_the_mean_size": 29.6, "mean_absolute_difference_in_changes_between_members_as_percent_of_their_mean_size": 8.1}, "RPBE against r²SCAN+rVV10": {"on_each_member's_sign": {"agree": 2, "disagree": 1}, "on_each_pair's_order": {"agree": 3, "disagree": 0}, "mean_difference": 1.79, "mean_absolute_difference_as_percent_of_the_mean_size": 549.0, "mean_absolute_difference_in_changes_between_members_as_percent_of_their_mean_size": 48.4}}}, {"quantity": "the adsorption energy, in eV", "methods_and_checks": ["A model of a step in thermal atomic layer etching. Materials and reagents are varied systematically, so this pair needn't be a known or workable etch. A star marks what is bound to the surface. Each gas is the one written molecule, though some would condense or form dimers, as those of Al and Ga do strongly. Plane-wave PAW DFT on slabs in the DFT code, with no zero-point terms. A learned potential proposed the structures, r²SCAN+rVV10 converged them, and any other method is a single point on those. This sort missed our check against the temperatures at which chlorosilanes begin to exchange Cl for F on fluoride powders, which tests only an order. Over 14 cases, the path's highest point over the free reagent in r²SCAN+rVV10 put 16 of 22 like pairs (73%) in the measured order, where the mark was 75% and chance gives 50%. No other reagent or sort of surface was tested. Si(CH₃)₄, which doesn't react, lay above SiCl₄ on 5 of the 5 fluorides that have both values, where the mark was 5 of 6. No single step's measured barrier was found. RPBE has no dispersion term, so can put a state that dispersion binds, as it does a large adsorbed molecule, far too high. The methods' agreement is therefore also counted without it. A search with twice the effort and another seed led DFT to a highest saddle or a product over 0.1 eV lower in 8 of 28 repeated cases (by up to 1.19 eV), and to another sort of outcome in 3. On bare oxides alone, it found a lower one in 4 of 7. "], "members": [{"member": "C", "note": "F* + CCl₄ → Cl* + CFCl₃. It's on the prepared surface, which can rebuild to a lower form. Its own record lists a doubt.", "r²SCAN+rVV10": -0.46, "HSE06-D3(BJ)": -0.53, "rev-vdW-DF2": -0.35, "RPBE": 0.33}, {"member": "Ge", "note": "F* + GeCl₄ → Cl* + GeFCl₃. It's on the prepared surface, which can rebuild to a lower form. Its own record lists a doubt.", "r²SCAN+rVV10": -0.48, "HSE06-D3(BJ)": -0.61, "rev-vdW-DF2": -0.36, "RPBE": 0.35, "ωB97M-V": -0.52}, {"member": "Si", "note": "F* + SiCl₄ → Cl* + SiFCl₃. It's on the prepared surface, which can rebuild to a lower form. Its own record lists a doubt.", "r²SCAN+rVV10": -0.45, "HSE06-D3(BJ)": -0.59, "rev-vdW-DF2": -0.35, "RPBE": 0.32, "ωB97M-V": -0.49}, {"member": "Sn", "note": "F* + SnCl₄ → Cl* + SnFCl₃. Once the gas had left, the ligand moved to another atom. It's on the prepared surface, which can rebuild to a lower form. Its own record lists a doubt.", "r²SCAN+rVV10": -0.55, "HSE06-D3(BJ)": -0.7, "rev-vdW-DF2": -0.4, "RPBE": 0.4, "ωB97M-V": -0.59}, {"member": "Ti", "note": "F* + TiCl₄ → Cl* + TiFCl₃. The gas is bound as an adduct, by its Ti to the surface's F. It's on the prepared surface, which can rebuild to a lower form. Its own record lists a doubt.", "r²SCAN+rVV10": -1.0, "HSE06-D3(BJ)": -1.13, "rev-vdW-DF2": -0.51, "RPBE": 1.52, "ωB97M-V": -1.12}], "agreement": {"margin": 0.03, "all methods but RPBE": {"on_each_member's_sign": {"agree": 5, "disagree": 0}, "on_each_pair's_order": {"agree": 7, "disagree": 0, "too_close_to_tell": 3}}, "all methods": {"on_each_member's_sign": {"agree": 0, "disagree": 5}, "on_each_pair's_order": {"agree": 0, "disagree": 7, "too_close_to_tell": 3}}, "HSE06-D3(BJ) against r²SCAN+rVV10": {"on_each_member's_sign": {"agree": 5, "disagree": 0}, "on_each_pair's_order": {"agree": 7, "disagree": 0, "too_close_to_tell": 3}, "mean_difference": -0.124, "mean_absolute_difference_as_percent_of_the_mean_size": 21.1, "mean_absolute_difference_in_changes_between_members_as_percent_of_their_mean_size": 14.3}, "rev-vdW-DF2 against r²SCAN+rVV10": {"on_each_member's_sign": {"agree": 5, "disagree": 0}, "on_each_pair's_order": {"agree": 7, "disagree": 0, "too_close_to_tell": 3}, "mean_difference": 0.194, "mean_absolute_difference_as_percent_of_the_mean_size": 33.0, "mean_absolute_difference_in_changes_between_members_as_percent_of_their_mean_size": 68.9}, "ωB97M-V against r²SCAN+rVV10": {"on_each_member's_sign": {"agree": 4, "disagree": 0}, "on_each_pair's_order": {"agree": 5, "disagree": 0, "too_close_to_tell": 1}, "mean_difference": -0.06, "mean_absolute_difference_as_percent_of_the_mean_size": 9.7, "mean_absolute_difference_in_changes_between_members_as_percent_of_their_mean_size": 14.0}, "RPBE against r²SCAN+rVV10": {"on_each_member's_sign": {"agree": 0, "disagree": 5}, "on_each_pair's_order": {"agree": 0, "disagree": 7, "too_close_to_tell": 3}, "mean_difference": 1.17, "mean_absolute_difference_as_percent_of_the_mean_size": 199.3, "mean_absolute_difference_in_changes_between_members_as_percent_of_their_mean_size": 307.6}}}, {"quantity": "the reaction energy, in eV", "methods_and_checks": ["A model of a step in thermal atomic layer etching. Materials and reagents are varied systematically, so this pair needn't be a known or workable etch. A star marks what is bound to the surface. Each gas is the one written molecule, though some would condense or form dimers, as those of Al and Ga do strongly. Plane-wave PAW DFT on slabs in the DFT code, with no zero-point terms. A learned potential proposed the structures, r²SCAN+rVV10 converged them, and any other method is a single point on those. This sort missed our check against the temperatures at which chlorosilanes begin to exchange Cl for F on fluoride powders, which tests only an order. Over 14 cases, the path's highest point over the free reagent in r²SCAN+rVV10 put 16 of 22 like pairs (73%) in the measured order, where the mark was 75% and chance gives 50%. No other reagent or sort of surface was tested. Si(CH₃)₄, which doesn't react, lay above SiCl₄ on 5 of the 5 fluorides that have both values, where the mark was 5 of 6. No single step's measured barrier was found. RPBE has no dispersion term, so can put a state that dispersion binds, as it does a large adsorbed molecule, far too high. The methods' agreement is therefore also counted without it. A search with twice the effort and another seed led DFT to a highest saddle or a product over 0.1 eV lower in 8 of 28 repeated cases (by up to 1.19 eV), and to another sort of outcome in 3. On bare oxides alone, it found a lower one in 4 of 7. "], "members": [{"member": "C", "note": "F* + CCl₄ → Cl* + CFCl₃. It's on the prepared surface, which can rebuild to a lower form. The surface after is in the lowest form that was found with the ligand on that atom, and not the path's own. Its own record lists a doubt.", "r²SCAN+rVV10": 0.14, "rev-vdW-DF2": 0.23, "RPBE": 0.33, "HSE06-D3(BJ)": 0.09, "ωB97M-V": 0.18}, {"member": "Ge", "note": "F* + GeCl₄ → Cl* + GeFCl₃. It's on the prepared surface, which can rebuild to a lower form. Its own record lists a doubt.", "r²SCAN+rVV10": 0.48, "HSE06-D3(BJ)": 0.45, "rev-vdW-DF2": 0.52, "RPBE": 0.65, "ωB97M-V": 0.5}, {"member": "Si", "note": "F* + SiCl₄ → Cl* + SiFCl₃. It's on the prepared surface, which can rebuild to a lower form. Its own record lists a doubt.", "r²SCAN+rVV10": -0.14, "HSE06-D3(BJ)": -0.16, "rev-vdW-DF2": -0.08, "RPBE": 0.09, "ωB97M-V": -0.12}, {"member": "Sn", "note": "F* + SnCl₄ → Cl* + SnFCl₃. Once the gas had left, the ligand moved to another atom. It's on the prepared surface, which can rebuild to a lower form. Its own record lists a doubt.", "r²SCAN+rVV10": 0.66, "HSE06-D3(BJ)": 0.56, "rev-vdW-DF2": 0.65, "RPBE": 0.74, "ωB97M-V": 0.67}, {"member": "Ti", "note": "F* + TiCl₄ → Cl* + TiFCl₃. It's on the prepared surface, which can rebuild to a lower form. The surface after is in the lowest form that was found with the ligand on that atom, and not the path's own. Its own record lists a doubt.", "r²SCAN+rVV10": 0.19, "rev-vdW-DF2": 0.19, "RPBE": 0.3, "HSE06-D3(BJ)": 0.13, "ωB97M-V": 0.16}], "agreement": {"margin": 0.03, "all methods but RPBE": {"on_each_member's_sign": {"agree": 5, "disagree": 0}, "on_each_pair's_order": {"agree": 9, "disagree": 1}}, "all methods": {"on_each_member's_sign": {"agree": 4, "disagree": 1}, "on_each_pair's_order": {"agree": 9, "disagree": 1}}, "rev-vdW-DF2 against r²SCAN+rVV10": {"on_each_member's_sign": {"agree": 5, "disagree": 0}, "on_each_pair's_order": {"agree": 9, "disagree": 1}, "mean_difference": 0.036, "mean_absolute_difference_as_percent_of_the_mean_size": 12.4, "mean_absolute_difference_in_changes_between_members_as_percent_of_their_mean_size": 13.4}, "HSE06-D3(BJ) against r²SCAN+rVV10": {"on_each_member's_sign": {"agree": 5, "disagree": 0}, "on_each_pair's_order": {"agree": 10, "disagree": 0}, "mean_difference": -0.052, "mean_absolute_difference_as_percent_of_the_mean_size": 16.1, "mean_absolute_difference_in_changes_between_members_as_percent_of_their_mean_size": 9.8}, "ωB97M-V against r²SCAN+rVV10": {"on_each_member's_sign": {"agree": 5, "disagree": 0}, "on_each_pair's_order": {"agree": 9, "disagree": 0, "too_close_to_tell": 1}, "mean_difference": 0.012, "mean_absolute_difference_as_percent_of_the_mean_size": 7.5, "mean_absolute_difference_in_changes_between_members_as_percent_of_their_mean_size": 7.7}, "RPBE against r²SCAN+rVV10": {"on_each_member's_sign": {"agree": 4, "disagree": 1}, "on_each_pair's_order": {"agree": 9, "disagree": 0, "too_close_to_tell": 1}, "mean_difference": 0.156, "mean_absolute_difference_as_percent_of_the_mean_size": 48.4, "mean_absolute_difference_in_changes_between_members_as_percent_of_their_mean_size": 19.6}}}]}